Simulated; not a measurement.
{"step": "HBr* → Br* + H*", "covered_by": "Br*, 8 in the cell, or 6.4 a nm²", "face": "tetragonal WSi₂(112)", "about": "Part of a network of reactions for the thermal atomic layer deposition of WSi2 on itself. The slab was cut from the crystal at rev-vdW-DF2's lattice (a = 3.226, c = 7.858 Å), and is 8.4 Å thick, with its lowest 57% of atoms held and Si outermost. In rev-vdW-DF2 it had the lowest surface energy of 19 endings of 9 low-index faces that aren't polar, each in its smallest cell, at chemical potentials midway between those of the film's equilibria with its two neighbouring solids. In rev-vdW-DF2's tests of this slab with Cl, CO and an adatom, a finer k-mesh than the energies' moved an energy of adsorption by up to 0.005 eV (0.3%), a wider cell (where the site was the same) by 0.04 eV (2.4%), and more held layers by 0.09 eV (5.5%), where the percentages are of those energies' mean size. Its outer atoms shift off their symmetric places, in patterns that lie within 0.02 eV a cell of one another. The film is taken to be this form of the crystal, though it may grow in another, or be amorphous.", "method": "Plane-wave PAW DFT in our DFT code. rev-vdW-DF2 made the structures and vibrations, from starts that learned potentials proposed, and r²SCAN+rVV10, optB88-vdW and RPBE are single points on those structures. optB88-vdW is close kin to rev-vdW-DF2, so their agreement shows little. RPBE has no dispersion, so it binds large fragments too weakly, to the slab and to each other. A star marks what is adsorbed. Energies are electronic, with no zero-point energy unless they say so. PET-MAD ran with D3 dispersion. The slab is W24Si60, with its lowest 48 atoms held, in a cell of 1.24 nm² by 27.5 Å, with a dipole correction. Its k-mesh is 2×2 shifted for structures and 3×3 for energies, which are extrapolated from a Gaussian smearing of 0.2 eV. Each energy had a search for lower electronic states. rev-vdW-DF2's also tested for a magnet, and the other methods have spin only where it found one. In a bond or a structure the slab's atoms are marked (s) and the layer's (l), and z is from the slab's highest atom under the layer alone. Atoms count as bonded within 1.22 times the sum of their covalent radii plus 0.1 Å, and hollows of different stacking aren't told apart. Wavenumbers are with the slab held still, so by the reduced mass the stretch of a bond to one of its atoms is too low, by up to about half where that atom is much the lighter. The layer is held still too, so the stretch of a heavy atom's bond to one of its light atoms can be several times too low. The layer's copies are spectators, and whatever the equation names is added to them. Every structure has that same count, which stay whole on the slab but are arranged anew, and its energy is taken against the layer alone, as its own search arranged it, which needn't be the lowest way. What is added can squeeze the spectators into the rest of a small cell, which can cost more than on a wide face at this coverage. Only a metal atom that is added, bare or in a complex, may bond to spectators, and not if one of its ligands is their like. Any other bond to one counts as another species, and so as another step. Whether such a layer would form, or last at a process's temperature, isn't tested here. Each reactant and product is at its lowest found, in a cell of its own with the whole layer.", "the_layer_alone_in_rev-vdW-DF2": {"copies_by_their_bonds": {"Br to 1 Si": 6, "Br to 1 Si and 1 W": 2}, "it_rebuilds_the_face": "It moves atoms of the slab by up to about 0.9 Å."}, "search": "The learned potential PET-MAD began 18 scans and 40 guesses with the bonds half made, tried tops in 112 further arrangements of the spectators, and refined the lowest. DFT tried 3 of its lowest paths, and a lower one may exist. Moves between sites, of the spectators too, are taken to be faster than the step.", "known_errors": ["Against 15 barriers of small molecules on Ru, Rh, Ir and NiAl, derived from measurements (three are those of functionals that match molecular beams, one of them RPBE), the mean absolute error was 0.41 eV (46% of the mean size) in rev-vdW-DF2, 0.50 (55%) in r²SCAN+rVV10, 0.35 (39%) in optB88-vdW and 0.16 (18%) in RPBE. On average rev-vdW-DF2 put the 7 from the gas 0.56 eV (77%) too low, the 5 splittings on the surface 0.29 eV (31%) too low and the 3 recombinations 0.28 eV (22%) too high. In rev-vdW-DF2, 29 differences between them of over 0.2 eV (0.87 on average) were 58% off, and 86% had the right sign. So rev-vdW-DF2 missed our pass mark (0.2 eV and 25%, with differences under 50% off and 85% right in sign). RPBE met it. Trends between faces are barely tested. No measured case had a halogen, a precursor or a large ligand, or was on Mo or a silicide.", "That check is of clean faces. Among spectators only two values were checked, water's binding among O on Ru and CO's barrier to burning among O on Rh (with 0.44 of a layer, against the measured 0.5), and the mean absolute error was 0.18 eV (20% of the mean size) in rev-vdW-DF2, 0.33 (37%) in r²SCAN+rVV10, 0.18 (21%) in optB88-vdW and 0.27 (30%) in RPBE. These are too few for a pass.", "A lower arrangement may exist. A fragment that is no step's reactant has seldom had such a start.", "Of 161 random states and tops on covered faces, a search twice as long from another seed found one lower by over 0.1 eV for 29 (18%), by 1.12 eV at most, and only a higher one for 25. It found one for 1 of the 2 that had none.", "In 14 random cases with no spin in the narrower cells, VASP's r²SCAN+rVV10 gave the saddles' heights over their two ends within 0.008 eV of this program's on average (1.0% of their mean size), and 0.04 eV at worst."], "outcome": "The top is a saddle that was converged on DFT's forces, with a negative curvature along its mode. DFT relaxations from its two sides gave the structures before and after it. Those could stop at 0.05 eV/Å, so either may be a shelf and no true minimum.", "top_above_the_reactants_eV": {"covered": {"rev-vdW-DF2": 0.47, "r²SCAN+rVV10": 0.51, "optB88-vdW": 0.47, "RPBE": 1.02, "range": "0.55 eV, 89% of their mean size (0.04 eV without RPBE)"}, "clean": {"rev-vdW-DF2": 0.0, "r²SCAN+rVV10": 0.01, "optB88-vdW": 0.01, "RPBE": 0.04}}, "top_above_the_free_molecule_eV": {"covered": {"r²SCAN+rVV10": 0.27, "optB88-vdW": 0.19, "RPBE": 1.07, "signs": "agree"}, "clean": {"rev-vdW-DF2": -0.3, "r²SCAN+rVV10": -0.3, "optB88-vdW": -0.33, "RPBE": 0.06}}, "top_above_the_products_eV": {"covered": {"rev-vdW-DF2": 1.35, "r²SCAN+rVV10": 1.57, "optB88-vdW": 1.38, "RPBE": 1.3, "range": "0.27 eV, 19% of their mean size (0.22 eV without RPBE)"}, "clean": {"rev-vdW-DF2": 1.88, "r²SCAN+rVV10": 2.11, "optB88-vdW": 1.91, "RPBE": 1.92}}, "reaction_energy_eV": {"covered": {"rev-vdW-DF2": -0.89, "r²SCAN+rVV10": -1.06, "optB88-vdW": -0.91, "RPBE": -0.28, "range": "0.78 eV, 99% of their mean size (0.17 eV without RPBE)", "signs": "agree"}, "clean": {"rev-vdW-DF2": -1.87, "r²SCAN+rVV10": -2.1, "optB88-vdW": -1.9, "RPBE": -1.88}}, "rise_of_the_top_from_the_clean_face_eV": {"r²SCAN+rVV10": 0.57, "optB88-vdW": 0.52, "RPBE": 1.01, "signs": "agree"}, "rates": {"about": "By transition-state theory, at kT/h over the highest in free energy of the top and the two sides, with no tunnelling, diffusion or count of equivalent paths. Where two fragments meet, a constant is per site, and is to be multiplied by both coverages. The adsorbate's atoms vibrate harmonically on a rigid slab, with imaginary modes and those under 50 cm⁻¹ raised to that, which understates the entropy of what is loosely bound. They leave out the layer's own vibrations and the entropy of its arrangements.", "°C": [200, 300, 400], "forward": {"rev-vdW-DF2_zero_point_change_to_the_top_eV": -0.1, "rev-vdW-DF2_prefactor_over_the_top_at_300_°C_per_s": "1.1e+12", "log10_rate_constant_per_s": {"rev-vdW-DF2": [8.1, 8.8, 9.3], "r²SCAN+rVV10": [7.6, 8.4, 9.0], "optB88-vdW": [8.1, 8.8, 9.3], "RPBE": [2.2, 4.0, 5.2], "range": [5.9, 4.8, 4.1], "range_without_RPBE": [0.5, 0.4, 0.3]}}, "backward": {"rev-vdW-DF2_zero_point_change_to_the_top_eV": -0.11, "rev-vdW-DF2_prefactor_over_the_top_at_300_°C_per_s": "1.4e+13", "log10_rate_constant_per_s": {"rev-vdW-DF2": [-0.2, 2.2, 3.9], "r²SCAN+rVV10": [-2.5, 0.3, 2.2], "optB88-vdW": [-0.4, 2.0, 3.7], "RPBE": [0.4, 2.7, 4.3], "range": [2.9, 2.4, 2.1], "range_without_RPBE": [2.3, 1.9, 1.7]}}, "from_the_gas": {"about": "Of an ideal gas that is trapped at every collision, and then either leaves or takes this step, on 15 sites a nm². It assumes a free way to where the path begins, which may be a ready hole in the layer, so the real chance may be orders of magnitude lower.", "collisions_per_site_and_s_at_10_Pa": [9000.0, 8200.0, 7500.0], "log10_chance_per_collision_if_the_way_in_is_free": {"rev-vdW-DF2": [-4.2, -3.7, -3.4], "r²SCAN+rVV10": [-4.5, -4.0, -3.7], "optB88-vdW": [-3.6, -3.3, -3.0], "RPBE": [-13.0, -11.1, -9.6], "range": [9.4, 7.8, 6.6], "range_without_RPBE": [0.9, 0.7, 0.7]}}}, "in_rev-vdW-DF2": {"apart": {"HBr*": "it lies clear of the slab", "Br*": "Br to 1 Si", "H*": "H to 1 W"}, "along_the_path": {"before": {"eV_against_the_top_on_the_structures_mesh": -0.32, "parting_Br1–H2_Å": 1.44, "bonded": "it lies clear of the slab"}, "top": {"eV_against_the_top_on_the_structures_mesh": 0.0, "parting_Br1–H2_Å": 1.7, "bonded": "Br to 1 Si"}, "after": {"eV_against_the_top_on_the_structures_mesh": -0.7, "parting_Br1–H2_Å": 2.85, "bonded": "Br to 1 Si; H to 1 W"}}, "at_the_top": {"bonds_to_the_slab_Å": {"Br1–Si(s)": [2.84]}, "own_bonds_Å": {"Br1–H2": 1.7}, "bader_charge_e": -0.3, "bader_charges_e": {"Br1": -0.34, "H2": 0.04}, "work_function_eV": {"the_layer_alone": 5.37, "with_it": 5.42}, "wavenumbers_cm-1": "642i 49 94 125 495 627", "to_the_nearest_spectators_Å": ["Br1–Br(l) 3.49", "Br1–Br(l) 3.51", "Br1–Br(l) 3.90"], "structure_Å": "Br1 0.00 0.00 2.12; H2 0.44 -0.83 0.71; Si(s) 0.11 0.89 -0.58; Br(l) 1.18 3.28 2.37; Br(l) -1.00 -3.37 2.19; Br(l) 3.69 0.94 1.26"}}, "notes_on_the_results": {"doubts": ["HBr*, with the layer, moves an atom of the slab by about 0.95 Å, so it doesn't simply lie on the face as that was cut.", "Br*, with the layer, moves an atom of the slab by about 1.52 Å, so it doesn't simply lie on the face as that was cut.", "H*, with the layer, moves an atom of the slab by about 1.59 Å, so it doesn't simply lie on the face as that was cut.", "The top, with the layer, moves an atom of the slab by about 1.18 Å, so it doesn't simply lie on the face as that was cut."]}, "run_times": ["a search for a fragment's layers with the learned potential PET-MAD (100 atoms): 1,198 s on 16 vCPUs (AMD EPYC).", "anneals by molecular dynamics, and relaxations with a learned potential, and not DFT (92 atoms): 98 s on one shared H100.", "relaxations with a learned potential, and not DFT (92 atoms): 2 s on one shared H100.", "rev-vdW-DF2 relaxation of a slab in our DFT code, 5 runs (92 atoms): 66 to 179 s each on 16 vCPUs (AMD EPYC, Intel Xeon).", "rev-vdW-DF2 single point on a slab in our DFT code, with a search for lower electronic states, 4 runs (92 to 94 atoms): 29 to 335 s each on 16 vCPUs (AMD EPYC, Intel Xeon).", "a search for a fragment's poses with the learned potential PET-MAD (86 atoms): 122 s on 16 vCPUs (AMD EPYC).", "a search for a step's saddles with the learned potential PET-MAD, 2 runs (86 to 94 atoms): 1,081 to 1,646 s each on 16 vCPUs (AMD EPYC).", "a search for a fragment's poses among spectators with the learned potential PET-MAD (94 atoms): 712 s on 16 vCPUs (Intel Xeon).", "rev-vdW-DF2 search for a saddle and its ends in our DFT code, with the learned potential PET-MAD choosing the steps (94 atoms): 904 s on 16 vCPUs (AMD EPYC).", "r²SCAN+rVV10 single point on a slab in our DFT code, with a search for lower electronic states, 2 runs (92 to 94 atoms): 207 to 214 s each on 16 vCPUs (Intel Xeon).", "optB88-vdW single point on a slab in our DFT code, with a search for lower electronic states, 2 runs (92 to 94 atoms): 67 to 75 s each on 16 vCPUs (Intel Xeon).", "RPBE single point on a slab in our DFT code, with a search for lower electronic states, 2 runs (92 to 94 atoms): 48 to 87 s each on 16 vCPUs (Intel Xeon).", "rev-vdW-DF2 force constants of an adsorbate by finite differences in our DFT code (94 atoms): 494 s on 16 vCPUs (Intel Xeon)."]}